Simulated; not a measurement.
{"formula": "Na3MnTi2Se6", "space_group": "P-1", "property": "effective masses", "method": {"name": "r²SCAN without spin–orbit coupling or phonons, as the bare bands' conductivity masses, averaged over each edge's carriers at 300 K", "program": "The DFT code and BoltzTraP2 26.3.1", "known_error": "We have no test on magnets or on bands as narrow as its holes', whose masses depend strongly on the functional, and whose real carriers often hop as small polarons."}, "notes": ["A carrier's mass is the harmonic mean over directions.", "The distance to the next band is the least at one k-point, among the states within 0.1 eV of the edge.", "A density-of-states mass is that of one band with both spins which would hold as many carriers.", "The moments are held in their order, which a real crystal may have lost at 300 K. Another order, even of nearly the same energy, can halve or double a heavy mass.", "Coordinates of k are in the reciprocal axes of the conventional cell.", "The remaining notes are on the crystal's structure and ground state.", "r²SCAN can choose the wrong magnetic order, or give one to a crystal that really has none."], "caution": "Some of these results are doubtful; see the notes after them.", "structure": {"cell": {"a": 6.596, "b": 6.599, "c": 7.196, "alpha": 81.4, "beta": 72.17, "gamma": 60.42}, "sites": [["Na", "1a", 0, 0, 0], ["Na", "2i", 0.3499, 0.3207, 0.9982], ["Mn", "1f", 0.5, 0, 0.5], ["Ti", "2i", 0.1545, 0.6518, 0.4991], ["Se", "2i", 0.0804, 0.3452, 0.7256], ["Se", "2i", 0.2253, 0.0016, 0.2942], ["Se", "2i", 0.4314, 0.6576, 0.7063]], "relaxed_in": "r²SCAN", "starting_structure": "a calculated one from the Alexandria database"}, "values": {"electron_mass_mₑ": 1.8, "electron_masses_by_direction_mₑ": {"at 3° from [1−10]": 0.82, "at 17° from [11−1]": 3.5, "at 8° from c": 5.6}, "electron_density_of_states_mass_mₑ": 1.8, "effective_density_of_conduction_states_at_300_K_per_cm3": 6e+19, "conduction_bottom_at": "zone-boundary point k = (0, 0.5, 0)", "distance_to_the_next_conduction_band_of_its_spin_eV": 0.2, "distance_to_the_conduction_bottom_of_the_other_spin_eV": 0.22, "hole_mass_mₑ": 3.1, "hole_masses_by_direction_mₑ": {"at 9° from [01−1]": 2.2, "at 9° from [111]": 2.8, "at 25° from [1−1−1]": 6.0}, "hole_density_of_states_mass_mₑ": 2.8, "effective_density_of_valence_states_at_300_K_per_cm3": 1.2e+20, "valence_top_at": "near k = (0.25, −0.25, 0.2)", "distance_to_the_next_valence_band_of_its_spin_eV": 0.26, "distance_to_the_valence_top_of_the_other_spin_eV": 0.66}, "ground_state": {"method": "r²SCAN", "program": "dft", "energy_above_hull_meV_per_atom": 3, "magnetic_order": "ferromagnetic", "kind_of_order_is_decided_in_this_method": false}, "notes_on_the_results": {"notes": ["The gap of these bands, 0.33 eV, is well under HSE06's, 1.20, but HSE06 can overstate the gaps of such compounds, so either may be the nearer.", "The real crystal may be a metal, without these band edges.", "The remaining notes are on the crystal's structure and ground state.", "The crystal's relaxation began in space group C2/m with 12 atoms in the primitive cell, and didn't keep that symmetry.", "The magnetic order is undecided, since the lowest states are too close to rank with confidence.", "The gap depends on the order: in r²SCAN and on the same k-points, another state, with opposed spins and no net moment, has a gap that is 0.12 eV wider.", "Without a U, the gap in r²SCAN of a compound with moments on an open d shell can be several times too narrow."]}, "run_times": {"this_property": ["r²SCAN single point with band energies, 6 runs (12 atoms, 180 k-points, spin-polarised): from 26 s (bands at 123 k-points) to 86 s (bands at 320 k-points) on 16 vCPUs (Intel Xeon), summing to 5.6 min.", "BoltzTraP2, band interpolation and Boltzmann transport (12 atoms, 9 bands, 648 irreducible k-points): 16 s on 4 vCPUs (AMD EPYC).", "Together these used 91 vCPU-minutes."]}}